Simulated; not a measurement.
{"formula": "LuAu4", "space_group": "I4/m", "property": "phonon-limited electrical resistivity", "method": {"name": "Harmonic phonons and their coupling to the electrons by linear response in PBEsol, with spin–orbit coupling, and then the Boltzmann equation, whose result our own script scales to the converged plasma energy", "program": "dft", "known_error": "In our tests on 16 heavy metals it gave 0.6 to 1.3 times the measured resistivities, and typically 0.85 times."}, "notes": ["The mesh of phonons stands for a supercell 12 Å wide. The electrons' smearing of 0.4 eV, with which the phonons were calculated, can hide a weak charge-density wave. For the sums over the Fermi surface, the phonons and their coupling were interpolated onto a much denser mesh.", "The resistivity that is given without an axis is the inverse of the conductivity's mean over directions, the mean free path is a mean too, and the plasma energy a root mean square.", "In our tests on 19 superconductors, which were without spin–orbit coupling, λ in PBEsol missed the value inferred from experiment by a factor of 1.4 on average.", "It's in PBEsol since we don't run r²SCAN's linear response with spin–orbit coupling."], "caution": "Some of these results are doubtful; see the notes after them.", "structure": {"cell": {"a": 6.706, "c": 4.122}, "sites": [["Lu", "2a", 0, 0, 0], ["Au", "8h", 0.2, 0.3985, 0]], "relaxed_in": "r²SCAN", "starting_structure": "a calculated one from the Materials Project"}, "values": {"resistivity_300K_microohm_cm": 11, "resistivity_by_axis_300K_microohm_cm": {"a": 11, "c": 10}, "resistivity_rise_300K_percent_per_K": 0.34, "resistivity_77K_microohm_cm": 2.3, "resistivity_of_8nm_wire_along_best_of_three_axes_300K_microohm_cm": 24, "current_weighted_mean_free_path_300K_nm": 17, "drude_lifetime_300K_fs": 19, "electronic_thermal_conductivity_by_wiedemann_franz_300K_W_per_m_K": 68, "plasma_energy_eV": 4.9, "plasma_energy_by_axis_eV": {"a": 4.9, "c": 5.0}, "root_mean_square_fermi_speed_1e6_m_per_s": 0.78, "states_of_both_spins_at_fermi_level_per_eV_per_atom": 0.27, "electron_phonon_coupling_lambda": 0.22, "transport_electron_phonon_coupling": 0.22, "phonon_energy_below_which_half_of_the_transport_coupling_lies_meV": 9.1, "phonon_energy_below_which_half_of_the_resistivity_at_77K_lies_meV": 8.9}, "ground_state": {"method": "r²SCAN", "program": "dft", "energy_above_hull_meV_per_atom": 0, "magnetic_order": "none"}, "notes_on_the_results": {"notes": ["The values aren't for the structure given, but for the one to which it relaxes again in PBEsol without spin–orbit coupling, where its volume is 2.8% smaller.", "In μΩ cm, the resistivity is 1207 times the transport coupling, λ_tr, over the square of the plasma energy in eV, times 0.99 for how fully 300 K excites the phonons, and times 0.98 for the rest: the current favours the states that scatter least, and the bands change within kT of the Fermi level. The rise with temperature and the value at 77 K are by Ziman's formula, which at 77 K lay 10 to 80% above the full Boltzmann equation in our tests.", "The wire is a square one along c, the best of three directions at right angles, whose walls scatter every electron diffusely. Wires in other directions may differ: in our two tests on cubic metals, they gave up to 7% more in NiAl, and about twice as much in ReO₃.", "The mean free path isn't scaled to the converged plasma energy, and its convergence with the mesh for the Fermi surface wasn't checked. With an eighth of the points on the mesh for the Fermi surface, the resistivity comes out within 1%, and the wire's differs by under 1%. The full mesh's density of states is within 3% of the converged one. The phonons' own mesh wasn't refined. The phonons were calculated directly at none of the wavevectors that would double the primitive cell, so an instability there could be missed."]}, "run_times": {"this_property": ["PBEsol single point, 2 runs (5 atoms): 5 s (96 k-points) and 16 s (1,215 k-points) on 4 vCPUs (Intel Xeon).", "PBEsol relaxation (5 atoms, 384 k-points, 6 steps): 13 s on 4 vCPUs (Intel Xeon).", "PBEsol+SOC DFPT electron–phonon coupling with its ground state, Boltzmann resistivity and Eliashberg equations (5 atoms, 9×9×9 k-mesh, 3×3×3 q-mesh, 20×20×20 fine k- and q-mesh): 3.1 h on 60 vCPUs (Intel Xeon).", "Together these used 187 vCPU-hours."]}}